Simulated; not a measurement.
{"formula": "C", "space_group": "Fd-3m", "property": "point defect", "of": {"defect": "interstitial Mg"}, "method": {"name": "HSE06 supercell at one k-point, with the atoms relaxed from where r²SCAN left them after a search in PBEsol, and corrected for its size, with r²SCAN's changes of energy in a larger supercell of 280 atoms", "program": "VASP 6.6.1, with our DFT code for the band gap and the permittivities, and pydefect 0.10.1 for the correction", "known_error": "This sort of defect wasn't checked systematically, but donors' levels deeper than 0.1 eV were 0.3 eV from measured ones on average, and anion vacancies' 0.5 eV; those tests had no larger supercell and no relaxation in the hybrid. This method failed a later check on impurities of many sorts, though it would have passed without the cases in Ge. It missed 11 of 52 measured levels, and we allowed at most a fifth. With each missed one put at a band edge, it was off by 17% of the gap on average, and a guess of mid-gap by 24%. That leaves out 54 more, which it hadn't settled or hadn't been run for. Of the 33 in hosts other than Ge it missed 2, and was off by 9%, against that guess's 24%."}, "notes": ["Charges from +2 to −4 were calculated, in a supercell of 128 atoms whose images lie 10.1 Å apart. There, at one mean-value k-point, away from Γ, VASP relaxed eleven defect structures with PBEsol, and then, with r²SCAN, the best at each charge that the defect held. A relaxation stops, often at its first step in the second functional, once it is predicted to gain under 4 meV more in the first or 8 meV in the second, and that gain is counted. One that runs out of steps may have up to 50 meV left. The size correction (after Kumagai and Oba) uses a static permittivity of 5.8.", "Only its likeliest places were calculated, so a lower one may have been missed. Only the nearest neighbours are listed, so longer bonds may be left out.", "The remaining notes are on the crystal's structure and ground state.", "A real form can lie above another if it is made at high pressure or temperature. DFT can also misrank two forms, as r²SCAN puts rutile above anatase, and hcp Co above bcc.", "The gap in r²SCAN is typically 20 to 30% too narrow, by our tests."], "caution": "Some of these results are doubtful; see the notes after them.", "values": {"host_band_gap_eV": 5.3, "stable_charges": [2, 1, 0], "further_charges_may_be_stable": true, "transition_levels": [{"charges": "+2/+1", "above_valence_band_eV": 2.31, "below_conduction_band_eV": 2.99}, {"charges": "+1/0", "above_valence_band_eV": 3.03, "below_conduction_band_eV": 2.27}], "capture_of_a_carrier": {"charge_before": 2, "captures": "electron", "zero_phonon_line_eV": 2.99, "relaxation_energy_eV": 1.42, "mean_phonon_energy_meV": 48, "huang_rhys_factor": 29.4, "classical_barrier_to_nonradiative_capture_eV": 0.44, "emission_peak_if_radiative_eV": 1.58, "emission_width_at_300_K_eV": 0.72}}, "structure": {"origin_choice": 2, "cell": {"a": 3.56}, "sites": [["C", "8a", 0.125, 0.125, 0.125]], "relaxed_in": "r²SCAN", "starting_structure": "a measured one from the Crystallography Open Database"}, "ground_state": {"method": "r²SCAN", "program": "our DFT code", "energy_above_hull_meV_per_atom": 113, "magnetic_order": "none"}, "notes_on_the_results": {"notes": ["VASP then relaxed the perfect cell and seven of the defect's structures in HSE06, on the same lattice. The perfect cell's atoms hardly moved. The valence-band top is the perfect cell's highest level, moved by r²SCAN's step from its k-point to the true top, and the gap of 5.3 eV is HSE06's by our DFT code.", "The study in r²SCAN has these doubts. A charge more negative than 0 would be unusual for this defect, and isn't counted. Whether a charge more negative than 0 is stable isn't known, since that turns on an energy that this method can't give. The hybrid started only from its structures, so a level beside a charge of −1 isn't settled here either.", "With r²SCAN, VASP also relaxed the states that are stable or nearly so in a larger supercell, of 280 atoms whose images lie 12.8 Å apart, and corrected them likewise. That changed their energies by −0.14 eV at +2, −0.28 eV at +1, −0.41 eV at 0, −0.42 eV at −1 and −0.55 eV at −2. HSE06 wasn't run in that cell, and its energies at those charges are given the same changes. A still larger cell might move a level by up to as much again, either way.", "As the Fermi level rises through the gap, the defect's charge seems to go from +2 to +1, then 0, then −1, then −2. (+2/+1) lies 2.31 eV above the valence-band top and 2.99 eV below the conduction-band bottom. (+1/0) lies 3.03 eV above the valence-band top and 2.27 eV below the conduction-band bottom. (0/−1) isn't settled, and came out 4.39 eV above the valence-band top and 0.91 eV below the conduction-band bottom. (−1/−2) isn't settled, and came out 4.66 eV above the valence-band top and 0.64 eV below the conduction-band bottom.", "Counting from the valence-band top, the study from r²SCAN's energies, in the same gap, has (+2/+1) at 2.26 eV; (+1/0) at 3.10 eV; (0/−1) at 4.12 eV; (−1/−2) at 4.64 eV. Not all of that study's levels are settled.", "At a charge of +2, it has 10 C at 1.72 to 1.91 Å. At a charge of +1, with one unpaired electron and 72% of the atoms' spin on two C, it has 10 C at 1.72 to 2.04 Å. At a charge of 0, it has 9 C at 1.71 to 1.96 Å. At a charge of −1, with one unpaired electron and 78% of the atoms' spin on six C, it has 10 C at 1.77 to 2.12 Å. At a charge of −2, it has 10 C at 1.79 to 2.16 Å.", "The defect's own relaxation in HSE06 gained 0.00 eV at +2, 0.01 eV at +1, 0.02 eV at 0, 0.03 eV at −1, 0.02 eV at −2, 0.03 eV at −3 and 0.04 eV at −4.", "At a charge of +2 the defect can capture an electron from the conduction-band bottom, which frees 2.99 eV. The atoms then move, by 1.9 amu^½ Å in mass-weighted distance, and give 1.42 eV to phonons, so the emission peaks at 1.58 eV. Of that relaxation, 0.03 eV is the correction for the cell's size, mostly for the ions' polarisation beyond it. The motion and its forces are only those within the cell. By the forces that set off that motion, the phonons' mean energy is 48 meV, and so the Huang–Rhys factor is 29. That makes the band 0.62 eV wide at half its height in the cold, and 0.72 eV at 300 K. The two states' parabolas cross 0.44 eV up, which is the classical barrier to capture without light. Any error in HSE06's gap passes into these energies. Stiff modes rule the phonons' mean energy, so the Huang–Rhys factor is a lower bound. In our one test, HSE06 put the emission of C in GaN 0.6 eV too low.", "At a charge of −1 or −2 the defect has more electrons than its kind usually holds. The extra electrons may be trapped on the host's atoms beside it, and no run shows whether they would be lower if trapped far away.", "HSE06 often makes so wide a gap too narrow, by a few tenths of an eV or, in the widest, by over 2 eV, so levels may lie further from one edge or both than is given, and one just inside the true gap may be missed.", "The functionals r²SCAN, HSE06 and DD-RSH-CAM agree that this defect can turn positive (a donor level), and that it is stable at a charge of +2, +1 and 0. A level counts here however deep it is, and needn't dope the crystal. Further charges may be stable in each. Of the levels that can be compared, (+2/+1) differs most: r²SCAN, HSE06 and DD-RSH-CAM put it 43%, 44% and 45% of the way up their gaps, and differ by 2% of the gap. These results aren't independent: each hybrid starts from r²SCAN's structures and spins and tries no other charge, and r²SCAN takes HSE06's band edges.", "Across a series of dopants between the atoms in this crystal, r²SCAN, HSE06 and DD-RSH-CAM mostly agree on the trend of the levels that all three give as values. Among 16 dopants, 144 pairs of those levels have the same charges and lie at least 5% of the gap apart in some functional, and all three put 138 of these pairs in the same order. That leaves out any level that one of them doesn't settle, on which they may agree less. On whether a dopant can turn positive, negative, both or neither anywhere in the gap, they agree for 16 of the 16 whose stable charges all three give.", "The remaining notes are on the crystal's structure and ground state.", "Another structure of this formula, a measured one (COD 1200018) in space group R-3m, whose strongest bonds, judged by their lengths, form layers, lies 113 meV per atom below the crystal."]}, "run_times": {"this_property": ["Our DFT code, r²SCAN single point (2 atoms, 9×9×9 k-mesh): 3 s on 4 vCPUs (AMD EPYC).", "Our DFT code, HSE06 single point with band energies (2 atoms, 432 k-points, bands at 2 k-points): 3 s on 16 vCPUs (Intel Xeon).", "Our DFT code, r²SCAN single point with band energies (2 atoms, 12×12×12 k-mesh, bands at 4 k-points): 2 s on 4 vCPUs (AMD EPYC).", "Our DFT code, r²SCAN DFPT Γ-point phonons, permittivity and Born charges with their ground state (2 atoms, 9×9×9 k-mesh, further k-points of its own for the field's response): 4 s on 4 vCPUs (AMD EPYC).", "pydefect, finite-size charge corrections, 28 runs: 1 to 4 s each on 4 vCPUs (AMD EPYC), summing to 72 s.", "Its runs, timed or not, include those on the perfect crystal, and the semilocal search for the defect's structures."]}}